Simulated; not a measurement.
{"formula": "Rb3LiCo2F9", "space_group": "P-1", "property": "effective masses", "method": {"name": "r²SCAN+U without spin–orbit coupling or phonons, as the bare bands' conductivity masses, averaged over each edge's carriers at 300 K", "program": "The DFT code and BoltzTraP2 26.3.1", "known_error": "Our tests don't cover masses that fail their checks, or that are from a gap under 0.1 eV."}, "notes": ["Values are capped at 50 mₑ. A heavier mass is only rough, and the interpolation's noise can make it far too light.", "These masses can depend strongly on the U, and with the same U two codes differed by a quarter in one of our tests. Real carriers in such a crystal may hop as small polarons, which are left out.", "The remaining notes are on the crystal's structure and ground state.", "The crystal's structure is within 0.1 Å of space group C2/m.", "In our tests on five chlorides and bromides, the gap in r²SCAN with a U was up to 1.5 eV too narrow. We have tested no fluoride, whose gap may be several eV too narrow.", "r²SCAN+U can choose the wrong magnetic order, or give one to a crystal that really has none.", "With a U, an order of the d orbitals can distort a crystal far more than it really does."], "caution": "Some of these results are doubtful; see the notes after them.", "structure": {"cell": {"a": 5.778, "b": 5.78, "c": 7.076, "alpha": 89.41, "beta": 89.84, "gamma": 60.16}, "sites": [["Rb", "1a", 0, 0, 0], ["Rb", "2i", 0.3335, 0.3317, 0.6559], ["Li", "1b", 0, 0, 0.5], ["Co", "2i", 0.3337, 0.3346, 0.1684], ["F", "1c", 0, 0.5, 0], ["F", "1d", 0.5, 0, 0], ["F", "1e", 0.5, 0.5, 0], ["F", "2i", 0.1721, 0.1736, 0.3209], ["F", "2i", 0.1723, 0.6574, 0.3225], ["F", "2i", 0.3438, 0.8269, 0.6786]], "relaxed_in": "r²SCAN+U (U = 2.3 eV on Co)", "starting_structure": "a calculated one from the Alexandria database"}, "values": {"electron_mass_mₑ": null, "hole_mass_mₑ": null}, "ground_state": {"method": "r²SCAN+U", "program": "dft", "energy_above_hull_meV_per_atom": 30, "magnetic_order": "antiferromagnetic"}, "notes_on_the_results": {"notes": ["Carrier masses, by BoltzTraP2 on the DFT code's bands in r²SCAN+U without spin–orbit coupling, whose gap is 0.07 eV. They are averaged over the carriers in all of a band edge's valleys at 300 K, with one relaxation time. The figures in these notes are only a guide, and aren't given as values.", "Electrons: 4.44 mₑ along [01−1], 36.7 at 17° from [1−10] and 440 at 2° from [111], with a harmonic mean of 11.8. Their density-of-states mass, with all bands and valleys, is 10.2 mₑ. At the edge's own wavevector, the next band of its spin lies 2.21 eV higher. Among the states within 0.1 eV of the edge, that vertical distance falls to about 2.09 eV.", "Holes: 3.71 mₑ along [01−1], 110 at 18° from [1−10] and 390 along [111], with a harmonic mean of 10.7. Their density-of-states mass, with all bands and valleys, is 14.6 mₑ. At the edge's own wavevector, the next band of its spin lies 1.14 eV lower. Among the states within 0.1 eV of the edge, that vertical distance falls to about 1.03 eV.", "The magnetic cell is twice as large as the crystal's primitive cell. That folds the bands, so the next band can be the same one, brought from another wavevector.", "With a gap under 0.1 eV the masses are unsure, since a slight error in the levels could close it, or change a light mass greatly.", "The remaining notes are on the crystal's structure and ground state.", "The crystal's relaxation began in space group P-3m1 with 15 atoms in the primitive cell, and didn't keep that symmetry."]}, "run_times": {"this_property": ["r²SCAN+U single point with band energies, 5 runs (30 atoms, 240 k-points, spin-polarised): from 78 s (bands at 1 k-point) to 3.9 min (bands at 256 k-points) on 16 vCPUs, summing to 11 min.", "BoltzTraP2, band interpolation and Boltzmann transport (30 atoms, 4 bands, 278 irreducible k-points): 3 s on 4 vCPUs (AMD EPYC).", "Together these used 2.8 vCPU-hours."]}}